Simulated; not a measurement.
{"formula": "Tl2Mn3F8", "space_group": "C2/m", "property": "magnetic ground state among collinear orders", "method": {"name": "r²SCAN+U (U = 1.7 eV on Mn)", "program": "dft", "known_error": "On oxides and halides with a U in our tests, it told rightly whether a magnet has a net moment or is an antiferromagnet in 158 of 184, missed measured ordered moments by 0.3 μB on average, and gave an order to 10 of 11 that really have none. Its competing phases and elements may have used any of our builds. Put on one zero, their energies agreed within 0.13 meV per atom in nine of ten, but about one magnetic run in fifty ended in another state."}, "notes": ["The moments are spins alone, and a site's is that within a sphere whose radius is about 0.4 of its atom's shortest bond.", "A label such as Mn1 counts that element's sites, in the structure's order.", "The values with spin–orbit coupling rest on a further run, with no atom moved and the spins started along c. All the others leave it out.", "In our tests on five chlorides and bromides, the gap in r²SCAN with a U was up to 1.5 eV too narrow. We have tested no fluoride, whose gap may be several eV too narrow.", "With spin–orbit coupling a gap in r²SCAN+U is usually too narrow, so it needn't be nearer the real one than the gap without."], "caution": "Some of these results are doubtful; see the notes after them.", "structure": {"cell": {"a": 13.099, "b": 6.594, "c": 5.639, "beta": 109.36}, "sites": [["Tl", "4i", 0.2855, 0, 0.8342], ["Mn", "2a", 0, 0, 0], ["Mn", "4h", 0, 0.2573, 0.5], ["F", "4i", 0.0853, 0, 0.4006], ["F", "4i", 0.4023, 0, 0.537], ["F", "8j", 0.0886, 0.2224, 0.884]], "relaxed_in": "r²SCAN+U (U = 1.7 eV on Mn)", "starting_structure": "a calculated one from the Alexandria database"}, "values": {"magnetic_order": "ferromagnetic", "kind_of_order_is_decided_in_this_method": false, "net_moment_μB_per_formula_unit": 15.0, "magnetisation_T": 0.76, "site_moments_μB": {"Mn1": 4.25, "Mn2": 4.25, "F1": 0.07, "F2": 0.06, "F3": 0.06}, "with_spin_orbit": {"sizes_of_spin_moments_μB": {"Mn": 4.25}, "net_spin_moment_μB_per_formula_unit": 14.99}, "without_it_on_the_same_k_points": {"sizes_of_spin_moments_μB": {"Mn": 4.25}, "net_spin_moment_μB_per_formula_unit": 15.0}, "list_of_orders": [{"order": "spins opposed in none of the Mn2–Mn2 pairs at 3.20 Å, none of the Mn1–Mn2 pairs at 3.29 Å, all at 6.42 Å and all of the Mn2–Mn2 pairs at 6.55 Å", "energy_meV_per_magnetic_atom": -0.1}, {"order": "parallel spins", "energy_meV_per_magnetic_atom": 0}, {"order": "spins opposed in all of the Mn2–Mn2 pairs at 3.20 Å, none of the Mn1–Mn2 pairs at 3.29 Å, half at 6.42 Å and half of the Mn2–Mn2 pairs at 6.55 Å", "energy_meV_per_magnetic_atom": 1.3}]}, "ground_state": {"method": "r²SCAN+U", "program": "dft", "energy_above_hull_meV_per_atom": 56}, "notes_on_the_results": {"notes": ["By their coarse meshes of k-points, the list's energies can be several meV off.", "The magnetic order is undecided, since the lowest states are too close to rank with confidence. One of them has opposed spins and no net moment, and the values are for another.", "No state is clearly lower than this one, of those found from 13 collinear starts. The list's distances and energies, per Mn, are from rougher runs with fewer k-points, on the structure relaxed from parallel spins. With the full k-points, and relaxed only where that promised a gain, the best other state lies 0.1 meV per Mn lower. That is so slight that parallel spins are shown by convention. The gap depends on the order: in r²SCAN+U and on the same k-points, another state, with opposed spins and no net moment, has a gap that is 0.13 eV wider. In the rougher runs, an opposed order at +2.9 meV per Mn has a gap in r²SCAN+U that is 0.37 eV wider than parallel spins'. The list leaves out further states, from +1.3 up."]}}